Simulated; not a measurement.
{"formula": "NH4YbP2O7", "space_group": "P2_1/c", "property": "band gap", "method": {"name": "HSE06, without phonons or spin–orbit coupling", "program": "dft", "known_error": "We have no test on such magnets, and in our tests on 44 magnetic insulators of 3d metals HSE06 missed the measured gap by 0.7 eV on average."}, "notes": ["Spin–orbit coupling, which is left out, splits a partly filled f shell, and may change this gap markedly.", "Coordinates of k are in the reciprocal axes of the conventional cell.", "The remaining notes are on the crystal's structure and ground state.", "r²SCAN binds trivalent Yb too weakly, by about 0.6 eV for each Yb atom beyond its usual error, and divalent YbCl₂ by 0.4, in our tests against measurement. It also puts Yb's filled 4f levels too high, which narrows the gap of a compound of divalent Yb or closes it.", "r²SCAN can choose the wrong magnetic order, or give one to a crystal that really has none."], "caution": "The crystal's structure or ground state is in some doubt; see the notes after the results.", "values": {"band_gap_eV": 4.95, "gap_type": "direct", "valence_top_at": "zone-boundary point k = (0.5, 0, 0)", "conduction_bottom_at": "zone-boundary point k = (0.5, 0, 0)", "least_direct_gap_eV": 4.95, "band_gap_with_spin_orbit_eV": null}, "structure": {"cell": {"a": 7.525, "b": 10.941, "c": 8.616, "beta": 104.39}, "sites": [["N", "4e", 0.1988, 0.1679, 0.0553], ["H", "4e", 0.108, 0.2371, 1.016], ["H", "4e", 0.1342, 0.102, 0.1079], ["H", "4e", 0.2359, 0.1315, 0.9583], ["H", "4e", 0.3153, 0.1985, 0.1378], ["Yb", "4e", 0.2329, 0.6022, 0.2513], ["P", "4e", 0.1346, 0.9014, 0.3162], ["P", "4e", 0.4448, 0.6387, 0.6819], ["O", "4e", 0.0154, 0.0026, 0.2211], ["O", "4e", 0.0799, 0.724, 0.7441], ["O", "4e", 0.1439, 0.5931, 0.9924], ["O", "4e", 0.3323, 0.6182, 0.5127], ["O", "4e", 0.3396, 0.5696, 0.7989], ["O", "4e", 0.3671, 0.0793, 0.7826], ["O", "4e", 0.4613, 0.727, 0.2314]], "relaxed_in": "r²SCAN", "starting_structure": "a measured one from the Crystallography Open Database"}, "ground_state": {"method": "r²SCAN", "program": "dft", "energy_above_hull_meV_per_atom": 0, "band_gap_eV": 0.98, "band_gap_with_spin_orbit_eV": 0.79, "magnetic_order": "ferromagnetic", "kind_of_order_is_decided_in_this_method": false}, "notes_on_the_results": {"notes": ["Both edges belong to the minority spin.", "The conduction bands are as low at the zone-boundary point k = (0.5, 0, −0.5), to within 0.01 eV.", "HSE06 with spin–orbit coupling isn't set up here for magnets. The change that the coupling makes in r²SCAN would leave a gap of 4.75 eV, but what it does to this partly filled shell there needn't hold in HSE06.", "The remaining notes are on the crystal's structure and ground state.", "The magnetic order is undecided, since the lowest states are too close to rank with confidence.", "The gap depends on the order: in r²SCAN and on the same k-points, another state, with opposed spins and no net moment, has a gap that is 0.08 eV wider.", "The ground state's band edges weren't searched for again with spin–orbit coupling, so its gap with that may be too wide."]}, "run_times": {"this_property": ["HSE06 single point with band energies (60 atoms, 12 k-points, bands at 8 k-points, spin-polarised): 44 min on 32 vCPUs (Intel Xeon)."]}}